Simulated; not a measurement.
{"material": "amorphous SiO₂/largely crystalline HfO₂ with an oxide layer of 75% Sn and 25% Y", "family": "dipole layers between amorphous silica and largely crystalline hafnia", "design": {"dopant": "Sn", "codopant": "Y", "share": 25}, "added_cations_1e14_per_cm2": {"Sn": 5.44, "Y": 1.81}, "method": "Learned potentials made this structure. NEP89 quenched the two films, and PET-MAD relaxed them, and then, with every mass set to 25 u, melted the middle of the stack at 5000 K, held it at 3200 K for 4.5 ps, cooled it to 1400 K in 9 ps and then to 100 K, and relaxed it. r²SCAN at 500 eV (PAW, Γ point, dipole correction) then relaxed it for up to 12 steps, towards 0.12 eV/Å. Atoms tagged 0 stayed where the potentials put them, and those tagged 2 moved as one body. The undoped stacks' and crystalline oxides' values were calculated beforehand in the DFT code, with the same PAW files. A threshold shift is the vacuum step of a blank, which is the same stack with a layer of HfO₂, less this stack's.", "check_against_measurements": "This method missed its check: for six elements, differences between mean shifts were 0.32 V off, where 0.25 was allowed and predicting no change gives 0.44. That supports a large change's direction, and not its size. The other quantities are unchecked. No measured shift was compared for Sn. Measured with Y alone, in other stacks: −0.14 V for 0.1 nm of its oxide, and −0.22 V for 0.7 nm (Zheng et al., IEEE Transactions on Electron Devices, 2022).", "limits": "There is no silicon channel, gate metal or fixed charge, and the layer was put at the interface by hand. The potentials have no explicit long-range electrostatics. PET-MAD's energies favour large dipoles more than r²SCAN's do, so it probably exaggerates differences between layers. The slab's free faces can set its gap. The melt's height is fixed by an assumed volume for each oxide, which the added thickness mostly repeats.", "note": "This is one small glass. Its step scatters from glass to glass by 0.6 to 1.2 V, depending on the layer, so only the mean of many is a prediction. A state's shares are as the DFT code divides it among the atoms, and another division would give other shares.", "zero_of_the_shifts": "The blank only adds HfO₂ to HfO₂, which should shift nothing, yet its vacuum step lies 0.26 ± 0.05 V from that of the stack with no layer, for an unknown cause. So the zero of these shifts is unsure by about that much, and those from the blank were mostly more negative than the measured ones. This layer's mean shift is negative from the blank and positive from the stack with no layer, so the calculation doesn't show which way it moves a threshold.", "threshold_shift_of_all_cells_V": {"mean": -0.056, "standard_error": 0.067, "cells": 123, "mean_from_the_stack_with_no_layer": 0.187}, "r2SCAN": {"vacuum_step_hafnia_less_silica_eV": -1.673, "slab_gap_eV": 2.833, "highest_filled_state_shares": {"Si": 0.0, "O": 0.94, "Hf": 0.06, "Y": 0.0, "Sn": 0.0}, "lowest_empty_state_shares": {"Si": 0.02, "O": 0.6, "Hf": 0.03, "Y": 0.01, "Sn": 0.34}, "threshold_shift_V": 0.712, "largest_force_left_eV_per_angstrom": 0.802, "dopants": {"Sn": {"effective_coordination_number": 4.84, "oxygen_bond_angstrom": 2.018, "share_of_its_oxygens_on_Si": 0.41, "share_of_its_oxygens_on_Hf": 0.41}, "Y": {"effective_coordination_number": 5.49, "oxygen_bond_angstrom": 2.276, "share_of_its_oxygens_on_Si": 0.46, "share_of_its_oxygens_on_Hf": 0.62}}, "Si_O_Si_bridges": 41, "oxygens_on_one_Si": 14, "O_O_bonds": 0}, "structure_from_the_learned_potentials": {"cell_angstrom": [10.5, 10.5, 29.0], "elements": "Si O Si O O Si Si O Si O O O O Si O Si O O O O Si O Si O O Si Si Si O O O O Si O O Si O O O Si O O O Si O Si O O O O O O O Si Si O O O O O O O Si Si Si O Si O O Si O O Hf Hf Hf Hf Hf O O O Hf Hf O Hf Hf O O O O O O Hf O O O O O O Hf Hf O Hf O O O O O O Hf O O O Hf O Hf O Hf Hf O O O O O Hf O Hf O O O O O Hf Hf O Hf Hf O O O O O O O O O O O O O O O O O Y Sn Sn O O Sn O O O Sn Y Sn O Sn", "tags": "11110010100100000000010111100001010100101010001010110011000111111111001122212222211122112112121211111212111212122212112122121212122112212111212211111111111111111111111", "positions_angstrom": [[7.015, 4.764, 8.897], [2.127, 0.835, 16.087], [2.474, 1.92, 10.295], [9.297, 0.44, 15.807], [0.617, 8.298, 5.589], [5.634, 7.336, 8.269], [5.339, 4.225, 11.316], [6.863, 6.361, 8.719], [8.156, 0.551, 14.602], [8.092, 10.269, 7.665], [0.619, 5.64, 5.724], [4.804, 7.796, 9.596], [3.835, 1.949, 5.098], [0.667, 4.243, 6.554], [4.625, 6.351, 7.443], [8.202, 0.136, 6.07], [4.425, 3.103, 7.34], [7.179, 9.641, 5.259], [0.771, 4.534, 8.153], [8.822, 2.155, 8.299], [4.677, 1.736, 8.178], [5.679, 4.225, 9.702], [8.435, 2.931, 6.932], [2.626, 9.32, 9.516], [4.83, 2.85, 11.902], [2.56, 4.971, 11.03], [2.393, 1.277, 14.475], [1.352, 7.004, 6.185], [7.817, 1.752, 5.948], [5.42, 7.312, 5.097], [9.778, 3.491, 6.232], [0.173, 9.756, 10.331], [3.579, 0.453, 5.741], [6.733, 4.682, 12.047], [2.006, 3.444, 6.122], [3.828, 8.781, 10.461], [9.753, 10.49, 5.59], [1.272, 7.04, 7.818], [3.058, 8.201, 11.881], [5.799, 8.831, 5.663], [4.853, 9.891, 10.988], [2.869, 7.014, 5.636], [2.564, 1.008, 11.635], [7.788, 0.97, 8.713], [6.238, 1.427, 8.502], [0.658, 9.84, 6.086], [8.236, 4.43, 9.895], [2.009, 0.063, 5.532], [10.428, 6.28, 9.989], [0.725, 9.852, 7.695], [7.989, 0.569, 10.294], [6.498, 0.805, 12.547], [3.978, 0.544, 7.319], [3.627, 3.347, 5.944], [10.436, 6.159, 11.626], [1.452, 1.266, 9.245], [5.976, 8.555, 7.256], [4.214, 4.76, 5.345], [7.401, 4.099, 7.455], [1.419, 5.571, 11.982], [10.118, 7.546, 12.311], [3.953, 1.84, 9.608], [8.204, 4.194, 11.496], [1.076, 5.92, 8.925], [7.882, 1.102, 11.83], [2.164, 2.882, 14.367], [1.219, 10.131, 9.2], [9.403, 5.016, 12.127], [4.566, 9.791, 5.18], [4.319, 6.324, 5.841], [8.875, 0.393, 13.051], [2.515, 5.799, 9.65], [7.064, 4.384, 22.371], [9.652, 2.631, 23.47], [4.401, 9.633, 23.462], [8.058, 8.091, 18.558], [9.654, 9.63, 23.467], [8.505, 0.884, 23.895], [5.655, 6.132, 21.887], [2.933, 6.133, 22.082], [1.818, 4.384, 22.374], [3.517, 1.038, 17.565], [3.988, 9.505, 17.596], [0.507, 9.971, 15.922], [9.651, 6.13, 23.469], [5.695, 4.387, 23.846], [3.866, 0.81, 14.01], [9.905, 4.581, 19.348], [0.445, 7.886, 23.836], [6.847, 7.848, 20.248], [4.052, 1.536, 19.366], [1.818, 7.884, 22.366], [1.314, 9.12, 17.677], [8.503, 4.384, 23.898], [5.184, 0.836, 16.349], [0.444, 4.379, 23.843], [7.275, 9.665, 14.815], [6.96, 1.107, 20.204], [3.019, 7.631, 17.401], [5.773, 6.195, 19.756], [1.197, 0.816, 20.073], [7.067, 7.879, 22.367], [9.717, 7.621, 19.623], [2.93, 2.636, 22.086], [9.332, 2.212, 18.564], [10.444, 8.649, 14.619], [4.534, 4.394, 19.413], [0.406, 2.626, 21.888], [0.487, 2.723, 19.632], [8.185, 6.13, 22.076], [6.991, 4.41, 16.311], [5.652, 2.642, 21.886], [7.068, 0.884, 22.368], [2.93, 9.634, 22.074], [7.872, 0.82, 18.514], [5.694, 0.885, 23.835], [8.573, 7.949, 15.074], [0.533, 9.429, 19.68], [8.504, 7.877, 23.895], [7.237, 6.236, 18.361], [8.18, 2.635, 22.081], [3.254, 7.887, 23.893], [7.403, 1.92, 14.921], [4.401, 2.635, 23.472], [9.19, 9.951, 19.054], [1.815, 0.883, 22.368], [1.171, 0.31, 14.019], [3.254, 0.882, 23.893], [6.937, 9.672, 17.722], [0.403, 9.635, 21.882], [5.695, 7.884, 23.839], [2.921, 4.458, 18.3], [5.562, 2.647, 19.853], [3.254, 4.387, 23.903], [4.403, 6.134, 23.472], [0.538, 6.16, 19.809], [5.654, 9.629, 21.879], [1.788, 4.389, 20.203], [3.787, 8.31, 15.388], [6.61, 2.466, 17.999], [0.41, 6.129, 21.889], [6.525, 7.521, 16.031], [0.444, 0.879, 23.842], [8.177, 9.631, 22.085], [3.536, 5.591, 16.655], [1.672, 6.16, 18.145], [1.71, 7.896, 20.261], [2.517, 5.964, 14.212], [1.823, 2.771, 18.14], [8.295, 6.15, 14.489], [9.196, 7.983, 16.882], [8.383, 2.63, 11.833], [4.06, 5.223, 11.634], [8.088, 4.236, 18.266], [3.721, 7.334, 13.556], [5.572, 9.308, 16.199], [2.168, 3.444, 10.695], [5.161, 4.091, 14.549], [5.922, 2.722, 15.977], [4.273, 7.03, 18.747], [6.905, 4.335, 20.201], [3.968, 3.04, 16.767], [4.566, 0.94, 12.138], [0.399, 9.5, 12.374], [3.245, 4.363, 15.065], [5.582, 6.844, 13.489], [6.426, 5.75, 14.914]]}, "structure_after_r2SCAN": {"cell_angstrom": [10.5, 10.5, 29.0], "elements": "Si O Si O O Si Si O Si O O O O Si O Si O O O O Si O Si O O Si Si Si O O O O Si O O Si O O O Si O O O Si O Si O O O O O O O Si Si O O O O O O O Si Si Si O Si O O Si O O Hf Hf Hf Hf Hf O O O Hf Hf O Hf Hf O O O O O O Hf O O O O O O Hf Hf O Hf O O O O O O Hf O O O Hf O Hf O Hf Hf O O O O O Hf O Hf O O O O O Hf Hf O Hf Hf O O O O O O O O O O O O O O O O O Y Sn Sn O O Sn O O O Sn Y Sn O Sn", "tags": "11110010100100000000010111100001010100101010001010110011000111111111001122212222211122112112121211111212111212122212112122121212122112212111212211111111111111111111111", "positions_angstrom": [[7.088, 4.779, 8.881], [2.823, 0.607, 16.192], [2.57, 1.896, 10.381], [9.978, 0.413, 15.733], [0.617, 8.298, 5.589], [5.634, 7.336, 8.269], [5.501, 4.199, 11.264], [6.863, 6.361, 8.719], [8.96, 0.526, 14.42], [8.092, 10.269, 7.665], [0.619, 5.64, 5.724], [4.86, 7.78, 9.617], [3.835, 1.949, 5.098], [0.667, 4.243, 6.554], [4.625, 6.351, 7.443], [8.202, 0.136, 6.07], [4.425, 3.103, 7.34], [7.179, 9.641, 5.259], [0.771, 4.534, 8.153], [8.822, 2.155, 8.299], [4.677, 1.736, 8.178], [5.786, 4.148, 9.654], [8.435, 2.931, 6.932], [2.739, 9.353, 9.546], [4.96, 2.86, 11.939], [2.67, 4.964, 11.076], [2.881, 1.208, 14.634], [1.352, 7.004, 6.185], [7.817, 1.752, 5.948], [5.42, 7.312, 5.097], [9.778, 3.491, 6.232], [0.381, 9.705, 10.43], [3.579, 0.453, 5.741], [6.924, 4.655, 11.897], [2.006, 3.444, 6.122], [3.991, 8.856, 10.441], [9.753, 10.49, 5.59], [1.272, 7.04, 7.818], [3.376, 8.3, 11.947], [5.799, 8.831, 5.663], [5.068, 9.962, 10.856], [2.869, 7.014, 5.636], [2.777, 0.889, 11.649], [7.788, 0.97, 8.713], [6.238, 1.427, 8.502], [0.658, 9.84, 6.086], [8.389, 4.5, 9.79], [2.009, 0.063, 5.532], [10.56, 6.393, 10.034], [0.725, 9.852, 7.695], [8.116, 0.509, 10.234], [6.846, 0.776, 12.53], [3.978, 0.544, 7.319], [3.627, 3.347, 5.944], [10.551, 6.213, 11.657], [1.533, 1.264, 9.315], [5.976, 8.555, 7.256], [4.214, 4.76, 5.345], [7.401, 4.099, 7.455], [1.585, 5.73, 12.008], [10.143, 7.571, 12.435], [4.007, 1.893, 9.628], [8.39, 4.175, 11.373], [1.134, 5.91, 8.93], [8.225, 1.05, 11.762], [2.759, 2.836, 14.621], [1.284, 10.129, 9.196], [9.588, 4.982, 12.045], [4.566, 9.791, 5.18], [4.319, 6.324, 5.841], [9.428, 0.403, 12.82], [2.573, 5.674, 9.631], [8.583, 4.298, 21.93], [11.17, 2.544, 23.028], [5.92, 9.547, 23.021], [9.353, 8.052, 18.178], [11.172, 9.544, 23.026], [10.023, 0.798, 23.454], [7.174, 6.045, 21.445], [4.452, 6.046, 21.64], [3.336, 4.297, 21.932], [4.441, 1.042, 17.475], [5.058, 9.45, 17.532], [1.143, 9.654, 15.939], [11.169, 6.043, 23.027], [7.214, 4.3, 23.404], [4.274, 0.719, 13.967], [11.202, 4.53, 19.002], [1.964, 7.799, 23.394], [8.201, 7.742, 19.828], [5.434, 1.447, 19.094], [3.336, 7.798, 21.924], [2.443, 8.723, 17.341], [10.022, 4.297, 23.456], [6.06, 0.788, 16.105], [1.963, 4.293, 23.402], [8.111, 9.614, 14.588], [8.528, 1.016, 19.764], [4.176, 7.593, 17.169], [7.191, 6.036, 19.324], [2.654, 0.721, 19.456], [8.585, 7.792, 21.926], [11.027, 7.63, 19.297], [4.449, 2.549, 21.644], [10.705, 2.2, 18.137], [11.445, 8.522, 14.331], [5.963, 4.229, 19.138], [1.925, 2.539, 21.446], [1.786, 2.714, 19.259], [9.704, 6.043, 21.634], [7.648, 4.415, 16.291], [7.171, 2.555, 21.445], [8.587, 0.797, 21.926], [4.449, 9.548, 21.633], [9.293, 0.766, 17.947], [7.212, 0.799, 23.393], [9.395, 7.822, 14.459], [1.895, 9.319, 19.264], [10.023, 7.79, 23.454], [8.71, 6.178, 17.944], [9.699, 2.549, 21.639], [4.773, 7.801, 23.451], [8.288, 1.955, 14.606], [5.92, 2.549, 23.03], [10.767, 9.892, 18.134], [3.334, 0.797, 21.926], [1.588, 0.41, 14.124], [4.773, 0.796, 23.452], [8.104, 9.627, 17.562], [1.922, 9.548, 21.44], [7.214, 7.798, 23.397], [4.385, 4.483, 18.002], [7.029, 2.478, 19.431], [4.772, 4.3, 23.461], [5.922, 6.048, 23.03], [1.846, 6.095, 19.387], [7.172, 9.543, 21.438], [3.166, 4.39, 19.814], [4.496, 8.316, 15.244], [7.956, 2.291, 17.55], [1.929, 6.042, 21.447], [7.345, 7.559, 15.923], [1.963, 0.792, 23.4], [9.696, 9.544, 21.644], [4.924, 5.566, 16.17], [2.927, 5.982, 17.694], [3.133, 7.793, 19.777], [3.165, 5.789, 14.084], [3.119, 2.826, 17.851], [8.852, 6.01, 14.444], [10.205, 8.073, 16.311], [8.611, 2.613, 11.663], [4.224, 5.214, 11.572], [9.436, 4.136, 17.731], [4.257, 7.324, 13.521], [6.61, 9.363, 16.154], [2.256, 3.399, 10.913], [6.017, 3.912, 14.278], [6.858, 2.659, 15.721], [5.541, 6.687, 18.396], [8.375, 4.215, 19.722], [5.037, 2.968, 16.598], [4.899, 0.932, 12.11], [1.14, 9.592, 12.344], [4.13, 4.242, 14.783], [6.094, 6.734, 13.454], [6.943, 5.781, 15.013]]}, "run_times": ["melt and quench of 2 cells with the learned potential PET-MAD, 64 runs (167 atoms): 2,192 to 5,399 s each on 4 vCPUs (AMD EPYC, Intel Xeon).", "r²SCAN relaxation, 127 runs (167 atoms): 117 to 1,279 s each on 16 vCPUs (AMD EPYC, Intel Xeon).", "HSE06 single point, 4 runs (167 atoms): 496 to 995 s each on 16 vCPUs (AMD EPYC, Intel Xeon)."]}